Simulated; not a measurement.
{"formula": "NaAc2US6", "space_group": "R3", "property": "refractive index and optical absorption", "method": {"name": "r²SCAN+rVV10 by independent particles, moved to HSE06's gap, without excitons, local fields, phonons or spin–orbit coupling", "program": "dft", "known_error": "We have no test on magnets, and in our tests on 54 other crystals with direct gaps over 1.2 eV, it missed the refractive index measured below the gap by 3% on average."}, "notes": ["In a magnet one shift for all transitions is crude, and those within an ion's own shell, which colour many such crystals, are missing. With uranium, spin–orbit coupling could lower the edge by anything from almost nothing to about 1.2 eV, and no value from this spectrum is corrected for that. If p, d or f levels of uranium form a band edge, spin–orbit coupling mixes them, which can brighten a weak or forbidden transition, though not one that parity forbids. r²SCAN+rVV10 misplaces the f levels of uranium, so the transitions from or to them are unreliable.", "Spin–orbit coupling, which is left out, splits a partly filled f shell, and may change the gap and this spectrum markedly.", "The onsets share the error of HSE06's gap. We have no test on such magnets, and in our tests on four magnetic dioxides of actinides HSE06 missed the measured gap by 0.3 eV on average.", "The remaining notes are on the crystal's structure and ground state.", "A partly filled 5f shell has several states in r²SCAN, and a calculation can end in one that is up to 0.1 eV per atom above the lowest, with another gap and another ranking of the magnetic orders.", "The ground state's moments on uranium are the spins alone, without the orbital moments that spin–orbit coupling brings. The real moments on uranium, and their order, may be quite different, or they may vanish.", "r²SCAN puts the filled 5f levels of uranium too high and the empty ones too low, so the real gap may be much wider than r²SCAN's.", "With spin–orbit coupling a gap in r²SCAN+rVV10 is usually too narrow, so it needn't be nearer the real one than the gap without.", "r²SCAN+rVV10 can choose the wrong magnetic order, or give one to a crystal that really has none."], "values": {"refractive_index_at_long_wavelengths": 2.28, "electronic_permittivity": 5.22, "refractive_index_at_589_nm": 2.39, "refractive_index_at_589_nm_by_polarisation": {"across c": 2.4, "along c": 2.36}, "birefringence_at_long_wavelengths": 0.039, "birefringence_at_589_nm": 0.041, "abbe_number": 16, "onset_of_direct_absorption_at_1_per_μm_eV": 3.66, "onset_above_band_gap_eV": 0.71, "onset_of_direct_absorption_at_10_per_μm_eV": 3.81, "direct_absorption_at_589_nm_per_μm": 0, "efficiency_of_an_ideal_solar_cell_0.5_μm_thick_by_direct_absorption_percent": 1.2}, "structure": {"cell": {"a": 7.271, "c": 17.701}, "sites": [["Na", "3a", 0, 0, 0], ["Ac", "3a", 0, 0, 0.221], ["Ac", "3a", 0, 0, 0.7297], ["U", "3a", 0, 0, 0.5079], ["S", "9b", 0.0393, 0.7397, 0.5986], ["S", "9b", 0.0637, 0.33, 0.0993]], "relaxed_in": "r²SCAN+rVV10", "starting_structure": "a calculated one from the Alexandria database"}, "ground_state": {"method": "r²SCAN+rVV10", "program": "dft", "energy_above_hull_meV_per_atom": 90, "magnetic_order": "antiferromagnetic"}, "notes_on_the_results": {"notes": ["Every transition is moved up by 1.45 eV, which makes the least direct gap 2.96 eV, as in HSE06. That is also its band gap, to within 0.02 eV.", "The transition across r²SCAN+rVV10's least direct gap is forbidden or nearly so: its Kane energy 2|p|²/m is under 0.01 eV. The first transition at that point whose mean Kane energy is 1 eV or more lies 3.05 eV higher.", "Direct absorption that is under 1 per μm, but can still matter in a thick piece, begins at the least direct gap of 2.96 eV.", "The polarisations' onsets lie close together: their spread, from where one reaches 1 per μm to where all do, is 0.04 eV.", "Up to 10 eV, the mean ε₂, smoothed by 0.1 eV, has peaks of 4.6 at 4.6 eV, 7.7 at 6.7 eV and 6.8 at 8.3 eV.", "Sunlight (AM1.5G) offers 2.2 mA/cm² above the band gap of 2.95 eV, of which a film 500 nm thick on a mirror, with no reflection at its front, absorbs 0.5. With only the radiative loss of a perfect absorber with that gap, a film's efficiency would be 1.2%.", "The remaining notes are on the crystal's structure and ground state.", "The spins lie 7.2 Å or more apart and hardly couple, so they would be paramagnetic at all but the lowest temperatures."]}, "run_times": {"this_property": ["HSE06 single point with band energies, 2 runs (20 atoms, 16 k-points, bands at 1 k-point, spin-polarised): 4.2 to 6.5 min each on 32 vCPUs (Intel Xeon).", "PBEsol+U single point, 2 runs (20 atoms, 4 k-points, spin-polarised): 17 to 21 s each on 4 vCPUs (Intel Xeon).", "PBEsol+U search for the lowest filling of the orbitals (20 atoms, 4 k-points, spin-polarised, light settings): 35 s on 4 vCPUs (Intel Xeon).", "r²SCAN+rVV10 single point with independent-particle optics, 2 runs (20 atoms, 81 k-points, spin-polarised): 2.9 min (1 k-point for the optics, 108 empty bands) and 58 min (169 empty bands, k·p interpolation between the k-points) on 16 vCPUs (Intel Xeon).", "Together these used 22 vCPU-hours."]}}